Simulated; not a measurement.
{"formula": "Nb5Ga3", "space_group": "I4/mcm", "property": "relaxed structure and ground state", "method": {"name": "r²SCAN+D4", "program": "dft", "in_general": "The crystal is relaxed with density functional theory in a plane-wave PAW code, using r²SCAN+D4, with spin. That is r²SCAN, a meta-GGA functional, with the D4 correction for dispersion forces. DFT starts from a learned potential's guess (PET-MAD or PET-OMat) where that lies near the starting structure, and from the starting structure too where the guess goes far. A few collinear magnetic orders are tried wherever a moment survives, and the relaxation keeps the starting symmetry unless such an order lowers it. All this is at 0 K, for perfectly ordered crystals, without zero-point energy, spin–orbit coupling or a Hubbard U. D4 adds an attraction between pairs of atoms, whose strength goes by their elements, their numbers of neighbours and their estimated charges, and a term for triples. For many elements the pairs' strength can change abruptly with the number of neighbours, which put steps of up to 40 meV per atom in the energies of their measured crystals as we scaled the cells. Such steps turned up with Be, Na, Mg, K, Ca, Cr, Mn, Fe, Co, Ni, Rb, Sr, Tc, Ru, Pd, In, Sn, Cs, Ba, Eu, Re, Os, Tl and Pb, though seldom with some of them. Smaller ones, of up to about 7 meV per atom, also turned up with some of the other elements, most often Mo and W."}, "structure": {"cell": {"a": 10.298, "c": 5.042}, "sites": [["Nb", "4b", 0, 0.5, 0.25], ["Nb", "16k", 0.076, 0.2207, 0], ["Ga", "4a", 0, 0, 0.25], ["Ga", "8h", 0.1652, 0.6652, 0]], "relaxed_in": "r²SCAN+D4", "starting_structure": "a calculated one from the Alexandria database", "before_relaxation": {"space_group": "I4/mcm", "cell": {"a": 10.311, "c": 5.068}, "sites": [["Nb", "4b", 0, 0.5, 0.25], ["Nb", "16k", 0.0754, 0.2207, 0], ["Ga", "4a", 0, 0, 0.25], ["Ga", "8h", 0.1652, 0.6652, 0]]}}, "values": {"volume_Å3_per_atom": 16.71, "density_g_per_cm3": 8.37, "formation_energy_eV_per_atom": -0.417, "band_gap_eV": 0.0, "magnetic_order": "none"}, "notes_on_the_results": {"notes": ["Relaxed Nb₅Ga₃: space group I4/mcm, 16 atoms in the primitive cell, 16.71 Å³ per atom, 8.37 g/cm³", "Neighbours: Nb1 has 10 Nb (2 at 2.52 and 8 at 3.24 Å) and 4 Ga at 2.72 Å. Nb2 has 6 Ga at 2.71 to 2.93 Å and 9 Nb at 2.96 to 3.40 Å. Ga1 has 2 Ga at 2.52 Å and 8 Nb at 2.71 Å. Ga2 has 10 Nb at 2.72 to 2.93 Å.", "Formation energy: −0.417 eV per atom, from bcc Nb (space group Im-3m) and α-Ga (space group Cmce).", "Magnetism: no moments. No lower state came from starting with parallel or opposed spins.", "Band gap (r²SCAN+D4): none, so it is a metal. The density of states at the Fermi level, averaged over about 0.1 eV, is 0.52 per eV per atom."]}, "run_times": {"this_calculation": ["The learned potential PET-MAD, first guess at the structure, which DFT may not use (16 atoms): 9 s on 4 vCPUs (Intel Xeon).", "r²SCAN+D4 single point, 6 runs (16 atoms): from 12 s (45 k-points, spin-polarised) to 21 s (160 k-points, spin-polarised, light settings) on 4 vCPUs (AMD EPYC), summing to 1.7 min.", "r²SCAN+D4 single point, 5 runs (spin-polarised, light settings): from 8 s (16 atoms, 160 k-points) to 37 s (32 atoms, 80 k-points) on 16 vCPUs, summing to 79 s.", "r²SCAN+D4 relaxation (16 atoms, 160 k-points, 6 steps): 9 s on 16 vCPUs (AMD EPYC).", "r²SCAN+D4 single point with band energies (16 atoms, 160 k-points, bands at 129 k-points): 11 s on 16 vCPUs (AMD EPYC).", "Together these used 34 vCPU-minutes."]}}